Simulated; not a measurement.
{"formula": "CaY2Si6", "space_group": "P6/mmm", "property": "Bader charges", "method": {"name": "r²SCAN, with Bader's analysis of the density", "program": "our DFT code", "known_error": "In our tests on over 100 crystals, our DFT code's and VASP's mean charges of an element differed by 0.01 e in the median, and by about 0.3 e at most, in perchlorates, where our DFT code's match a calculation with all the electrons."}, "notes": ["A Bader charge is not an oxidation state: in a salt it's usually smaller, and in an alloy it also counts how the atoms share the space.", "Our own script averages the atoms' charges, and gives any maximum of the density on a bond between two like atoms of a non-metal or metalloid to those atoms.", "Electrons between the atoms, as in an electride, count as an atom's unless the density has a maximum there."], "values": {"mean_charges_e": {"Ca": 1.34, "Y": 1.62, "Si": -0.76}, "mean_basin_volumes_Å3": {"Ca": 13.2, "Y": 15.8, "Si": 21.6}}, "structure": {"cell": {"a": 7.052, "c": 4.056}, "sites": [["Ca", "1a", 0, 0, 0], ["Y", "2c", "1/3", "2/3", 0], ["Si", "6k", 0.335, 0, 0.5]], "relaxed_in": "r²SCAN", "starting_structure": "a calculated one from the Alexandria database"}, "ground_state": {"method": "r²SCAN", "program": "our DFT code", "energy_above_hull_meV_per_atom": 93, "magnetic_order": "none"}, "run_times": {"this_property": ["Our DFT code, r²SCAN single point with Bader charges (9 atoms, 588 k-points): 14 s on 4 vCPUs (AMD EPYC)."]}}